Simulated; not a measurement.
{"formula": "BiMn(AsO4)2", "space_group": "I-4m2", "property": "magnetocrystalline anisotropy and orbital moments", "method": {"name": "r²SCAN with spin–orbit coupling, by second variation with a local stand-in for r²SCAN's exchange–correlation kernel in the spins' response", "program": "dft", "known_error": "On 20 ferromagnetic metals in our tests, given their measured structures and orders, it had the measured easy direction for 15 and the anisotropy constant within a factor of two for 10, but another order can reverse its sign."}, "notes": ["These values belong to the calculated collinear order, which may well not be the real one, and another order would have others.", "The finest k-mesh has 2,048 points, with 92 empty bands and a smearing of 0.1 eV.", "The remaining notes are on the crystal's structure and ground state.", "r²SCAN+U can choose the wrong magnetic order, or give one to a crystal that really has none."], "caution": "The crystal's structure or ground state is in some doubt; see the notes after the results.", "values": {"anisotropy_constant_MJ_per_m3": null}, "structure": {"cell": {"a": 6.959, "c": 6.299}, "sites": [["Bi", "2a", 0, 0, 0], ["Mn", "2c", 0, 0.5, 0.25], ["As", "2b", 0, 0, 0.5], ["As", "2d", 0, 0.5, 0.75], ["O", "8i", 0.1856, 0, 0.6756], ["O", "8i", 0.3211, 0, 0.0685]], "relaxed_in": "r²SCAN+U (U = 1.7 eV on Mn)", "starting_structure": "a calculated one from the Alexandria database"}, "ground_state": {"method": "r²SCAN+U", "program": "dft", "energy_above_hull_meV_per_atom": 146, "magnetic_order": "ferromagnetic", "kind_of_order_is_decided_in_this_method": false}, "notes_on_the_results": {"notes": ["None of the figures below is given as a value, since it is an oxide or a halide that comes out as a metal, which is often false and then spoils the anisotropy.", "Spin–orbit coupling is added to the collinear state by second variation. In r²SCAN the spin moments within atomic spheres are Mn 4.14 μB. This calculation leaves out the U, so its moments and gap differ from the ground state's. The net spin moment gives μ₀M = 0.35 T.", "The easy axis comes out as c. Spins at right angles to it, along a, cost 0.196 meV per magnetic atom more, so K = 0.206 MJ/m³, to within about 0.035 from the k-points and their smearing.", "Orbital moments within atomic spheres, in second variation, with the spins along c and then along a, and positive where parallel to the atom's spin: Mn −0.021 and −0.012 μB.", "The remaining notes are on the crystal's structure and ground state.", "The magnetic order is undecided, since the lowest states are too close to rank with confidence.", "The ground state's Fermi level lies about 0.5 eV below a gap of about 3.5 eV, with 1 hole between them for every 12 atoms.", "The crystal comes out as a metal with its U, which suits insulators: a U favours moments, and an order of charges or orbitals that would open a gap can be missed."]}, "run_times": {"this_property": ["r²SCAN single point with force-theorem magnetic anisotropy (12 atoms, 256 k-points, spin-polarised): 3.7 min on 4 vCPUs (Intel Xeon).", "r²SCAN single point with force-theorem magnetic anisotropy (12 atoms, 256 k-points, 2,048-point k-mesh for the non-self-consistent bands, spin-polarised): 85 s on 16 vCPUs (AMD EPYC).", "pymatgen, Ewald sums of magnetic dipoles: 1 s on 4 vCPUs (Intel Xeon).", "Together these used 37 vCPU-minutes."]}}